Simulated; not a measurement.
{"formula": "AlSiAs3", "space_group": "Pnma", "property": "Bader charges", "method": {"name": "r²SCAN, with Bader's analysis of the density", "program": "our DFT code", "known_error": "In our tests on over 100 crystals, our DFT code's and VASP's mean charges of an element differed by 0.01 e in the median, and by about 0.3 e at most, in perchlorates, where our DFT code's match a calculation with all the electrons."}, "notes": ["Sites are numbered by element in the order of the structure's list, and are given only where an element's atoms differ by 0.05 e or more.", "A Bader charge is not an oxidation state: in a salt it's usually smaller, and in an alloy it also counts how the atoms share the space.", "Our own script averages the atoms' charges, and gives any maximum of the density on a bond between two like atoms of a non-metal or metalloid to those atoms."], "caution": "The crystal's structure or ground state is in some doubt; see the notes after the results.", "values": {"mean_charges_e": {"Al": 2.02, "Si": 1.21, "As": -1.07}, "charges_of_unlike_sites_e": {"As1": -1.16, "As2": -1.03}, "mean_basin_volumes_Å3": {"Al": 7.0, "Si": 13.2, "As": 27.2}}, "structure": {"cell": {"a": 6.134, "b": 10.359, "c": 6.414}, "sites": [["Al", "4a", 0, 0, 0], ["Si", "4c", 0.0029, 0.25, 0.4375], ["As", "4c", 0.1124, 0.25, 0.0854], ["As", "8d", 0.1178, 0.0614, 0.6128]], "relaxed_in": "r²SCAN", "starting_structure": "a calculated one from the Alexandria database"}, "ground_state": {"method": "r²SCAN", "program": "our DFT code", "energy_above_hull_meV_per_atom": 74, "magnetic_order": "none"}, "notes_on_the_results": {"notes": ["The remaining notes are on the crystal's structure and ground state.", "In r²SCAN, a gap as narrow as this crystal's is often half the real one, or less."]}, "run_times": {"this_property": ["Our DFT code, r²SCAN single point with Bader charges (20 atoms, 90 k-points): 76 s on 4 vCPUs (AMD EPYC)."]}}